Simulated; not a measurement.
{"formula": "YPt6Al", "space_group": "P4/mmm", "property": "plasma frequency and Fermi velocity", "method": {"name": "r²SCAN", "program": "The DFT code and BoltzTraP2 26.3.1", "known_error": "In our tests on 28 metals, its plasma frequencies missed the measured ones by 13% in the median and were mostly too high, most of all in the magnets Fe and FeSn, at 1.7 and 2.6 times the measured."}, "notes": ["BoltzTraP2 interpolated the bands from 999 irreducible k-points. The sums over the Fermi surface are at 300 K, without spin–orbit coupling. The plasma frequency is Drude's, unscreened. All electrons are taken to have one mean free path λ, which isn't calculated. Correlations that make electrons heavier are left out."], "structure": {"cell": {"a": 4.02, "c": 7.907}, "sites": [["Y", "1a", 0, 0, 0], ["Pt", "1c", 0.5, 0.5, 0], ["Pt", "1d", 0.5, 0.5, 0.5], ["Pt", "4i", 0, 0.5, 0.2676], ["Al", "1b", 0, 0, 0.5]], "relaxed_in": "r²SCAN", "starting_structure": "a calculated one from the Alexandria database"}, "values": {"plasma_frequency_eV": 4.24, "rms_fermi_velocity_1e5_m_per_s": 3.98, "resistivity_times_mean_free_path_1e-16_ohm_m2": 12.5, "lowest_plasma_frequency_eV": 3.96, "highest_plasma_frequency_eV": 4.38, "resistivity_times_mean_free_path_along_best_axis_1e-16_ohm_m2": 11.8, "resistivity_times_mean_free_path_along_worst_axis_1e-16_ohm_m2": 14.0}, "ground_state": {"method": "r²SCAN", "program": "dft", "energy_above_hull_meV_per_atom": 19, "magnetic_order": "none"}, "notes_on_the_results": {"notes": ["The plasma frequency is 4.38 eV in the ab plane and 3.96 along c, with a root mean square of 4.24. On their own k-mesh, these sums have 0.69 states per eV and atom at the Fermi level.", "The resistivity times λ is 11.8 × 10⁻¹⁶ Ω m² in the ab plane and 14.0 along c, with a harmonic mean of 12.5."]}, "run_times": {"this_property": ["r²SCAN single point with band energies, 2 runs (8 atoms, 384 k-points): 16 s (bands at 65 k-points) and 19 s (bands at 160 k-points) on 4 vCPUs (AMD EPYC).", "r²SCAN single point with band energies, 5 runs (8 atoms, 384 k-points): from 10 s (bands at 369 k-points) to 16 s (bands at 999 k-points) on 16 vCPUs (AMD EPYC), summing to 64 s.", "BoltzTraP2, band interpolation and Boltzmann transport, 4 runs (8 atoms, 8 bands): from 9 s (65 irreducible k-points) to 19 s (999 irreducible k-points) on 4 vCPUs (AMD EPYC), summing to 47 s.", "Together these used 23 vCPU-minutes."]}}